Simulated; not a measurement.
{"formula": "Ca2CuSi2", "space_group": "C2/m", "property": "relaxed structure and formation energy", "method": {"name": "r²SCAN", "program": "dft", "known_error": "On alloys and other crystals with few anions or none in our tests, it missed measured formation enthalpies by 0.05 eV per atom and volumes by 1.5% on average. Its competing phases and elements may have used one too. Put on one zero, their energies agreed within 0.13 meV per atom in nine of ten, but about one magnetic run in fifty ended in another state."}, "notes": ["A learned potential took the relaxation's first steps, and DFT finished it. No distortion of lower symmetry was looked for, except any that an order of spins or orbitals brings, so the crystal may be unstable against one.", "The hull is built from a list of measured and predicted phases of these elements, in the same method. Most of those were relaxed by a learned potential and then loosely by DFT, which in a few left the potential's cell as it was.", "In our tests the cohesive energies of 22 transition metals missed by 0.4 eV per atom on average, and a compound carries its elements' errors in proportion.", "The states at the Fermi level are averaged over about 0.1 eV.", "A label such as Ca1 counts that element's sites, in the structure's order.", "The formation energy is relative to fcc Ca, fcc Cu and diamond Si.", "Our list of phases has no other structure of this formula, so none was compared."], "structure": {"cell": {"a": 10.398, "b": 4.311, "c": 10.436, "beta": 119.3}, "sites": [["Ca", "4i", 0.0165, 0, 0.3302], ["Ca", "4i", 0.1934, 0, 0.1087], ["Cu", "4i", 0.2692, 0, 0.6457], ["Si", "4i", 0.3644, 0, 0.4418], ["Si", "4i", 0.4938, 0, 0.1129]], "relaxed_in": "r²SCAN", "before_relaxation": {"source": "a calculated one from the Open Quantum Materials Database", "space_group": "C2/m", "cell": {"a": 10.406, "b": 4.317, "c": 10.403, "beta": 119.11}, "sites": [["Ca", "4i", 0.0138, 0, 0.3292], ["Ca", "4i", 0.1928, 0, 0.1086], ["Cu", "4i", 0.2705, 0, 0.644], ["Si", "4i", 0.3643, 0, 0.4425], ["Si", "4i", 0.4927, 0, 0.1131]]}}, "values": {"formation_energy_eV_per_atom": -0.501, "energy_above_hull_meV_per_atom": 10, "cohesive_energy_eV_per_atom": 3.98, "band_gap_eV": 0.0, "states_at_fermi_level_per_eV_per_atom": 0.31, "unenhanced_sommerfeld_coefficient_mJ_per_K2_per_mol_of_atoms": 0.72, "density_g_per_cm3": 3.25, "volume_Å3_per_atom": 20.4, "magnetic_order": "none", "dimensions_of_bonding": 3, "is_polar": false, "nearest_neighbours_Å": {"Si–Si": 2.42, "Cu–Si": 2.48, "Ca–Si": 2.99}, "neighbours": {"Ca1": "7 Si (2 at 2.99, 2 at 3.05 and 3 at 3.21 Å), 4 Cu (2 at 3.02, 1 at 3.05 and 1 at 3.10 Å) and 4 Ca (1 at 3.59, 2 at 3.70 and 1 at 3.72 Å)", "Ca2": "6 Si at 3.01 to 3.10 Å, 2 Cu at 3.22 Å and 6 Ca at 3.52 to 3.71 Å", "Cu": "4 Si (2 at 2.48, 1 at 2.52 and 1 at 2.75 Å) and 6 Ca at 3.02 to 3.22 Å", "Si1": "1 Si at 2.46 Å, 3 Cu (2 at 2.48 and 1 at 2.75 Å) and 6 Ca (2 at 2.99, 1 at 3.03 and 3 at 3.21 Å)", "Si2": "1 Si at 2.42 Å, 1 Cu at 2.52 Å (Si–Si–Cu 119°) and 7 Ca at 3.01 to 3.10 Å"}, "shortest_distances_of_other_pairs_Å": {"Cu–Cu": 3.59}, "lowest_mixture_of_other_formulas": [{"formula": "Ca2CuSi3", "space_group": "Fmmm", "share_of_atoms": 0.45, "formation_energy_eV_per_atom": -0.568, "structure_is_by_analogy": true}, {"formula": "Ca5Si3", "space_group": "I4/mcm", "share_of_atoms": 0.3, "formation_energy_eV_per_atom": -0.564, "structure_is_from": "the Materials Project"}, {"formula": "CaCu2Si", "space_group": "P6_3/mmc", "share_of_atoms": 0.25, "formation_energy_eV_per_atom": -0.344, "structure_is_from": "Alexandria"}], "energy_above_that_mixture_meV_per_atom": 10}, "notes_on_the_results": {"notes": ["The relaxed crystal is itself among the listed phases, one from OQMD.", "No moments survive from a start with parallel spins."]}, "run_times": {"relaxation_and_ground_state": ["The learned potential PET-MAD, first guess at the structure, which DFT may not use (10 atoms): 11 s on 4 vCPUs (AMD EPYC).", "r²SCAN single point, 2 runs (10 atoms): 17 s (192 k-points, light settings) and 18 s (60 k-points, spin-polarised) on 4 vCPUs (AMD EPYC).", "r²SCAN single point, 2 runs (10 atoms): 9 s (192 k-points, spin-polarised, light settings) and 12 s (480 k-points) on 16 vCPUs (AMD EPYC).", "r²SCAN relaxation (10 atoms, 240 k-points, 6 steps): 12 s on 16 vCPUs (AMD EPYC).", "r²SCAN single point with band energies (10 atoms, 240 k-points, bands at 282 k-points): 16 s on 16 vCPUs (AMD EPYC).", "Together these used 16 vCPU-minutes."]}}